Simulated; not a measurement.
{"formula": "Sc3Pd2Zn9", "space_group": "Immm", "property": "Bader charges", "method": {"name": "r²SCAN, with Bader's analysis of the density", "program": "our DFT code", "known_error": "In our tests on over 100 crystals, our DFT code's and VASP's mean charges of an element differed by 0.01 e in the median, and by about 0.3 e at most, in perchlorates, where our DFT code's match a calculation with all the electrons."}, "notes": ["Sites are numbered by element in the order of the structure's list, and are given only where an element's atoms differ by 0.05 e or more.", "A Bader charge is not an oxidation state: in a salt it's usually smaller, and in an alloy it also counts how the atoms share the space.", "Our own script averages the atoms' charges, and gives any maximum of the density on a bond between two like atoms of a non-metal or metalloid to those atoms.", "Electrons between the atoms, as in an electride, count as an atom's unless the density has a maximum there."], "values": {"mean_charges_e": {"Sc": 1.57, "Pd": -0.91, "Zn": -0.32}, "charges_of_unlike_sites_e": {"Zn1": 0.06, "Zn2": -0.31, "Zn3": -0.43}, "mean_basin_volumes_Å3": {"Sc": 12.1, "Pd": 20.2, "Zn": 16.5}}, "structure": {"cell": {"a": 4.228, "b": 8.553, "c": 12.444}, "sites": [["Sc", "2a", 0, 0, 0], ["Sc", "4i", 0, 0, 0.3003], ["Pd", "4h", 0, 0.183, 0.5], ["Zn", "2d", 0.5, 0, 0.5], ["Zn", "8l", 0, 0.2791, 0.1322], ["Zn", "8l", 0, 0.3594, 0.3328]], "relaxed_in": "r²SCAN", "starting_structure": "a calculated one from the Alexandria database"}, "ground_state": {"method": "r²SCAN", "program": "our DFT code", "energy_above_hull_meV_per_atom": 22, "magnetic_order": "none"}, "run_times": {"this_property": ["Our DFT code, r²SCAN single point with Bader charges (14 atoms, 400 k-points): 19 s on 16 vCPUs (AMD EPYC)."]}}